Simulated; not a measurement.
{"material": "amorphous Si₅₇B₄₃ oxide", "family": "silicate glasses and oxynitrides", "design": {"base": "B", "second": "Si", "second_percent": 57, "third": null, "third_percent": 0, "fourth": null, "fourth_percent": 0, "nitrogen": 0}, "nominal_atomic_percent": {"B": 15.44, "O": 64.09, "Si": 20.47}, "method": "One cell of this glass, which learned potentials quenched from the melt and DFT then relaxed. One cell's values scatter about the glass's. Springs kept the hot anions from pairing. So fast a quench leaves more disorder than a real glass has, and the composition may really crystallise or unmix. VASP then calculated the cells in r²SCAN+rVV10 at one k-point, without spin. A cell counts as relaxed if no force is over 0.15 eV/Å. A learned potential proposes how the ions follow a strain or a field, and directions in which it slides are pinned. That can leave one cell's modulus a fifth too high. The moduli are Voigt's averages, an upper bound. Neighbours are counted within 1.32 times the cation's usual distance to its three nearest anions, and their means are over the cations. The mean bond length averages each kind of bond's median. The formation energy is from the elements' crystals and molecules, whose runs had their own cutoff and k-meshes, with no correction. The electrons' responses are plain r²SCAN's. The spectrum is of independent electrons on a finer mesh, with the empty bands raised by HSE06's shift. Tauc's line is fitted where α is 30,000 to 200,000 per cm, and no gap is given where it ends well below the cells' lowest transitions. The index is at 633 nm, from ε∞ in a finite field, with that spectrum's dispersion.", "check_against_measurements": {"summary": "Against measurements on dense films and bulk glasses of oxides and oxynitrides, this method's mean error, and its root-mean-square error in a change, were: density 1% low and 5% (45 cases); Young's modulus 18% low and 21% (29 cases); index 1% high and 3% (34 cases); dielectric constant κ 3% low and 37% (76 cases); Tauc gap 13% low and 23% (31 cases, and 1 with no value). Over amorphous materials of all sorts, they were 1% high and 2% for 50 bond lengths, and 1% high and 13% for 53 coordination numbers. No formation energy or thermal conductivity was compared.", "properties": {"density": {"bar": "met", "least_change_taken_as_resolved": "12%"}, "Young's modulus": {"bar": "missed, with an error in a change of 21% (23% among films), against a bar of 11% and 64% for predicting no change", "least_change_taken_as_resolved": "26%"}, "refractive index": {"bar": "missed, with an error in a change of 4.1% among films, against a bar of 3.5% and 19% for predicting no change", "least_change_taken_as_resolved": "7%"}, "dielectric constant κ": {"bar": "missed, with an error in a change of 37% (45% among films), against a bar of 15% and 90% for predicting no change", "least_change_taken_as_resolved": "57%"}, "Tauc gap": {"bar": "missed, with an error in a change of 23%, against a bar of 9% and 39% for predicting no change", "least_change_taken_as_resolved": "26%"}, "mean bond length": {"bar": "missed, with an error in a change of 2.7% among films, against a bar of 2% and 22% for predicting no change", "least_change_taken_as_resolved": "4%"}, "mean coordination number": {"bar": "missed, with an error in a change of 13% (15% among films), against a bar of 10% and 69% for predicting no change", "least_change_taken_as_resolved": "17%"}}}, "atoms_in_the_cell": {"B": 16, "O": 66, "Si": 21}, "density_g_per_cm3": 2.112, "youngs_modulus_gpa": 49.176, "mean_coordination": 3.568, "mean_bond_length_angstrom": 1.526, "formation_energy_ev_per_atom": -2.793, "static_dielectric_constant": 3.674, "refractive_index": 1.47, "tauc_gap_ev": 8.293, "bulk_modulus_gpa": 27.509, "shear_modulus_gpa": 20.455, "electronic_dielectric_constant": 2.138, "hse06_gap_between_levels_at_gamma_ev": 7.257, "failures": [], "structure_from_the_learned_potential": {"cubic_cell_side_angstrom": 11.283, "positions_angstrom": {"B": [[9.176, 7.999, 6.899], [0.881, 1.688, 9.783], [5.288, 4.478, 2.837], [2.925, 3.715, 3.38], [10.188, 2.578, 3.518], [7.238, 4.352, 8.875], [8.477, 0.235, 10.904], [10.884, 6.613, 3.804], [0.469, 11.022, 5.462], [10.583, 9.951, 7.41], [0.683, 10.378, 9.268], [7.318, 4.567, 1.237], [4.801, 0.966, 3.171], [4.966, 4.704, 10.176], [8.873, 4.757, 0.297], [9.259, 0.772, 2.079]], "O": [[1.979, 7.974, 0.189], [0.668, 9.178, 2.196], [8.542, 3.885, 1.363], [5.009, 10.609, 0.367], [2.114, 7.03, 8.92], [9.482, 2.408, 4.695], [3.204, 4.709, 8.054], [9.488, 1.879, 7.338], [6.077, 0.94, 2.639], [5.564, 5.471, 3.733], [9.952, 4.852, 10.808], [0.697, 4.108, 0.958], [4.847, 6.02, 10.539], [11.201, 2.543, 10.256], [1.078, 4.85, 9.752], [7.855, 7.719, 6.791], [10.464, 7.912, 3.933], [6.505, 10.582, 4.644], [2.414, 10.458, 0.747], [5.193, 3.03, 7.096], [10.154, 1.716, 2.474], [8.537, 0.108, 3.032], [4.627, 1.521, 9.108], [10.853, 9.749, 8.725], [10.092, 7.006, 7.102], [7.504, 10.557, 10.91], [3.968, 3.817, 10.474], [0.561, 0.381, 9.663], [7.487, 5.362, 8.002], [4.034, 9.804, 4.948], [9.807, 4.376, 6.58], [3.5, 1.499, 0.169], [0.886, 5.447, 7.202], [3.236, 8.692, 2.543], [6.755, 9.715, 2.098], [0.382, 2.661, 6.029], [8.802, 0.878, 9.74], [5.75, 6.351, 6.263], [1.554, 0.52, 5.182], [1.817, 9.651, 9.419], [0.111, 10.855, 6.76], [4.039, 8.446, 9.902], [2.813, 2.497, 6.586], [4.638, 1.104, 4.523], [1.657, 8.654, 4.596], [9.576, 9.294, 6.783], [8.188, 3.385, 9.067], [3.833, 4.734, 5.544], [6.085, 7.457, 8.677], [11.082, 5.867, 4.909], [2.102, 2.2, 9.422], [2.163, 4.768, 2.956], [3.743, 0.527, 2.466], [5.017, 0.198, 6.843], [11.038, 3.634, 3.409], [11.199, 6.097, 2.576], [7.675, 5.49, 0.236], [9.185, 0.554, 0.74], [7.01, 1.341, 7.906], [11.067, 10.429, 4.434], [6.231, 8.272, 11.221], [2.323, 2.698, 4.048], [6.132, 4.287, 1.778], [4.236, 3.613, 2.968], [3.855, 7.228, 4.664], [6.064, 4.197, 9.55]], "Si": [[4.763, 5.975, 5.06], [5.055, 11.018, 5.299], [5.338, 7.512, 10.101], [1.834, 5.499, 8.498], [3.764, 3.766, 6.839], [5.435, 1.518, 7.714], [0.615, 4.621, 2.473], [10.757, 5.683, 6.477], [6.387, 9.778, 0.511], [7.0, 10.953, 3.131], [8.39, 1.866, 8.541], [0.302, 9.065, 3.767], [1.767, 2.097, 5.434], [3.714, 0.107, 0.904], [2.447, 8.251, 9.921], [10.071, 2.83, 6.162], [6.786, 6.708, 7.445], [3.582, 2.289, 10.071], [2.081, 9.03, 1.422], [3.231, 8.625, 4.182], [0.103, 4.074, 10.753]]}}, "structure_relaxed_by_dft": {"cubic_cell_side_angstrom": 11.266, "positions_angstrom": {"B": [[9.181, 7.957, 6.894], [0.856, 1.699, 9.775], [5.293, 4.465, 2.825], [2.937, 3.691, 3.372], [10.157, 2.601, 3.5], [7.208, 4.321, 8.861], [8.466, 0.215, 10.887], [10.871, 6.619, 3.802], [0.513, 10.985, 5.45], [10.584, 9.913, 7.398], [0.672, 10.369, 9.273], [7.319, 4.604, 1.217], [4.801, 0.991, 3.179], [4.935, 4.704, 10.163], [8.876, 4.804, 0.273], [9.254, 0.763, 2.083]], "O": [[1.999, 7.954, 0.181], [0.649, 9.142, 2.177], [8.587, 4.02, 1.423], [4.982, 10.592, 0.377], [2.118, 7.034, 8.882], [9.412, 2.458, 4.662], [3.244, 4.718, 8.05], [9.445, 1.873, 7.314], [6.085, 0.959, 2.658], [5.554, 5.456, 3.73], [9.956, 4.889, 10.768], [0.711, 4.118, 0.957], [4.828, 6.017, 10.549], [11.163, 2.565, 10.244], [1.109, 4.852, 9.739], [7.865, 7.654, 6.767], [10.425, 7.913, 3.931], [6.483, 10.568, 4.657], [2.391, 10.45, 0.759], [5.177, 3.011, 7.048], [10.142, 1.723, 2.466], [8.536, 0.099, 3.045], [4.592, 1.545, 9.093], [10.825, 9.742, 8.724], [10.113, 6.978, 7.122], [7.476, 10.537, 10.902], [3.94, 3.82, 10.48], [0.552, 0.388, 9.672], [7.478, 5.301, 7.958], [4.007, 9.794, 4.939], [9.822, 4.358, 6.575], [3.469, 1.502, 0.173], [0.924, 5.403, 7.177], [3.223, 8.681, 2.538], [6.73, 9.71, 2.111], [0.347, 2.567, 5.959], [8.795, 0.844, 9.715], [5.72, 6.325, 6.265], [1.619, 0.478, 5.18], [1.809, 9.642, 9.416], [0.168, 10.785, 6.749], [4.051, 8.437, 9.855], [2.766, 2.518, 6.595], [4.631, 1.119, 4.535], [1.633, 8.634, 4.58], [9.576, 9.255, 6.771], [8.149, 3.35, 9.1], [3.804, 4.723, 5.516], [6.111, 7.406, 8.681], [11.077, 5.873, 4.906], [2.075, 2.214, 9.405], [2.177, 4.759, 2.97], [3.746, 0.541, 2.472], [4.977, 0.187, 6.85], [11.024, 3.647, 3.403], [11.207, 6.106, 2.576], [7.635, 5.453, 0.13], [9.167, 0.543, 0.743], [6.98, 1.332, 7.906], [11.066, 10.443, 4.406], [6.213, 8.252, 11.227], [2.333, 2.675, 4.038], [6.141, 4.314, 1.762], [4.249, 3.588, 2.952], [3.839, 7.216, 4.657], [6.012, 4.203, 9.502]], "Si": [[4.745, 5.962, 5.049], [5.028, 11.003, 5.304], [5.34, 7.495, 10.092], [1.86, 5.495, 8.48], [3.753, 3.764, 6.82], [5.408, 1.513, 7.704], [0.631, 4.625, 2.475], [10.77, 5.664, 6.472], [6.362, 9.764, 0.524], [6.994, 10.94, 3.149], [8.37, 1.844, 8.536], [0.281, 9.061, 3.749], [1.774, 2.065, 5.415], [3.691, 0.115, 0.912], [2.458, 8.246, 9.894], [10.035, 2.811, 6.134], [6.785, 6.663, 7.427], [3.548, 2.299, 10.063], [2.07, 9.013, 1.415], [3.211, 8.611, 4.177], [0.117, 4.094, 10.735]]}}, "run_times": ["melt and quench on the learned potential PET-MAD-S 1.6, 4 runs (103 atoms): 3,128 to 8,775 s each on 4 vCPUs (AMD EPYC, Intel Xeon).", "r²SCAN+rVV10 relaxation in VASP, 6 runs (103 atoms): 243 to 1,478 s each on 16 vCPUs (AMD EPYC, Intel Xeon).", "r²SCAN response to a field in VASP, 4 runs (103 atoms): 1,068 to 1,811 s each on 16 vCPUs (AMD EPYC).", "r²SCAN response to a field in VASP (again, by damped steps, as the Born charges had missed their sum rule), 4 runs (103 atoms): 1,287 to 3,135 s each on 16 vCPUs (AMD EPYC, Intel Xeon).", "r²SCAN+rVV10 force constants in VASP, 4 runs (103 atoms): 447 to 505 s each on 16 vCPUs (AMD EPYC, Intel Xeon).", "r²SCAN+rVV10 elastic constants in VASP, 6 runs (103 atoms): 625 to 2,068 s each on 16 vCPUs (AMD EPYC).", "HSE06 levels in VASP, 4 runs (103 atoms): 98 to 170 s each on 16 vCPUs (AMD EPYC, Intel Xeon).", "r²SCAN optical spectrum in VASP, 4 runs (103 atoms): 401 to 750 s each on 16 vCPUs (AMD EPYC, Intel Xeon).", "melt and quench on the learned potential PET-MAD-S 1.6 (with VASP's single points, to correct its pressure), 2 runs (103 atoms): 4,504 to 7,052 s each on 4 vCPUs (AMD EPYC)."]}